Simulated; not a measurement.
{"formula": "SrB6", "space_group": "Pm-3m", "property": "Seebeck coefficient against doping and temperature", "of": {"carriers": "electrons"}, "method": {"name": "Boltzmann equation at a constant relaxation time, on HSE06's bands with spin–orbit coupling, as our own script fitted them to its levels and r²SCAN's", "program": "The DFT code and BoltzTraP2 26.3.1", "known_error": "In our tests on five undoped semimetals at 300 K, it had the wrong sign in two, and missed the measured coefficients by 8 to 79 μV/K, while it gave another, Fe₂VAl, a false gap of about 1 eV. In later tests with the DFT code on ScAs and WSi₂, whose bands overlap by over 1 eV, it had the right signs, and missed their small coefficients by up to 7 μV/K. In our tests on 16 doped crystals with gaps under 1 eV in r²SCAN, it missed 66 measured coefficients by 20 μV/K in the median, and nine in ten by under 70."}, "notes": ["BoltzTraP2 interpolated the bands from 110 k-points that symmetry leaves distinct, and misses further points near the edges by about 1 meV.", "The undoped values hang on the gap, and the coefficient above all on the assumption that electrons and holes have the same relaxation time. At 300 K they hold only for a perfect crystal, since a real one's defects can outnumber so few carriers.", "Each mass is that of one parabolic band with as many electrons and the same conductivity or Seebeck coefficient. Those are of the electrons alone, and count the undoped crystal's own among them.", "While one sign of carrier conducts, the coefficient depends on how the relaxation time changes with energy, and not on its length. The second set of values has scattering in proportion to the density of states, which in doped crystals missed measurements by more, nearly always falling short, and sometimes had the wrong sign.", "The highest power factor is sought among the dopings of 10¹⁷ to 10²¹ per cm³ that give the coefficient the carriers' own sign, and leave the Fermi level within 0.5 eV of the gap.", "Doping only moves the Fermi level in the static crystal's bands, which is crude at 10²¹ per cm³. Phonon drag and polarons are left out, and whether the crystal can be so doped or so heated isn't calculated."], "caution": "Some of these results are doubtful; see the notes after them.", "values": {"net_doping_per_cm3": [1e+18, 1e+19, 1e+20, 1e+21], "seebeck_coefficient_microvolt_per_K": {"300 K": [-419, -227, -76, null], "600 K": [-242, -306, -135, null], "900 K": [-47, -215, -177, null]}, "seebeck_coefficient_with_scattering_by_density_of_states_microvolt_per_K": {"300 K": [-370, -183, -51, null], "600 K": [-325, -264, -98, null], "900 K": [-192, -247, -136, null]}, "conductivity_over_relaxation_time_1e18_per_ohm_m_s": {"300 K": [0.11, 1.1, 11, null], "600 K": [0.2, 1.1, 10, null], "900 K": [1.1, 1.6, 10, null]}, "undoped_seebeck_coefficient_microvolt_per_K": {"300 K": -33, "600 K": -18, "900 K": -18}, "undoped_seebeck_coefficient_with_scattering_by_density_of_states_microvolt_per_K": {"300 K": -326, "600 K": -212, "900 K": -177}, "undoped_conductivity_over_relaxation_time_1e18_per_ohm_m_s": {"300 K": 0.0011, "600 K": 0.16, "900 K": 1.1}, "undoped_carriers_of_each_sign_per_cm3": {"300 K": 5100000000000000.0, "600 K": 8.3e+17, "900 K": 6e+18}, "fermi_level_above_the_conduction_band_bottom_eV": {"300 K": [-0.06, 0.01, 0.13, null], "600 K": [-0.16, -0.05, 0.12, null], "900 K": [-0.17, -0.11, 0.09, null]}, "conductivity_mass_in_electron_masses": {"300 K": [0.26, 0.26, 0.27, null], "600 K": [0.26, 0.26, 0.27, null], "900 K": [0.27, 0.27, 0.27, null]}, "seebeck_mass_in_electron_masses": {"300 K": [0.56, 0.56, 0.57, null], "600 K": [0.56, 0.56, 0.57, null], "900 K": [0.57, 0.57, 0.57, null]}, "highest_power_factor_over_relaxation_time_1e10_W_per_m_K2_s": {"300 K": 6.9, "600 K": 19, "900 K": 34}, "doping_at_that_power_factor_per_cm3": {"300 K": 4e+19, "600 K": 1e+20, "900 K": 2e+20}, "seebeck_coefficient_at_that_power_factor_microvolt_per_K": {"300 K": -131, "600 K": -133, "900 K": -131}, "gap_of_these_bands_eV": 0.41}, "structure": {"cell": {"a": 4.189}, "sites": [["Sr", "1a", 0, 0, 0], ["B", "6f", 0.2035, 0.5, 0.5]], "relaxed_in": "r²SCAN", "starting_structure": "a measured one from the Crystallography Open Database"}, "ground_state": {"method": "r²SCAN", "program": "dft", "energy_above_hull_meV_per_atom": 0, "magnetic_order": "none"}, "notes_on_the_results": {"notes": ["The bands are r²SCAN's, corrected by a fit to HSE06's own levels at 58 k-points. Near the edges the fit misses a point that is left out of it by about 1 meV, on average.", "The bands have a gap of 0.41 eV, against a gap of 0.02 eV in r²SCAN with spin–orbit coupling.", "Within 0.3 eV of their bottom, the conduction bands have minima at X (3 valleys). Valleys with a barrier of under 15 meV between them count as one.", "If the real crystal has a gap, even HSE06 may leave it too narrow or closed, since the structure was relaxed without one, which can move the bonds that set it.", "The undoped crystal's own electrons and holes change the coefficient by 10 μV/K or more up to 10¹⁸ per cm³ at 600 K and up to 10¹⁹ at 900 K, and the second set's often at heavier doping and lower temperature too. Those values hang on the gap, and on giving electrons and holes the same relaxation time.", "A null Seebeck coefficient at one doping is where the Fermi level would lie over 0.5 eV beyond the gap, which wasn't calculated.", "The remaining notes are on the crystal's structure and ground state.", "The ground state's bands, in r²SCAN, touch or overlap only slightly, and that functional can close a real gap."]}, "run_times": {"this_property": ["r²SCAN+SOC single point with band energies, 5 runs (7 atoms, 256 k-points): from 7 s (bands at 10 k-points) to 11 s (bands at 39 k-points) on 4 vCPUs (AMD EPYC), summing to 45 s.", "Gaussian-process model of a hybrid's correction to the bands, 3 runs: 1 to 2 s each on 4 vCPUs (AMD EPYC), summing to 5 s.", "HSE06+SOC single point with band energies, 2 runs (7 atoms, 5×5×5 k-mesh, light settings): 21 s (bands at 20 k-points) and 42 s (bands at 28 k-points) on 16 vCPUs (AMD EPYC).", "BoltzTraP2, band interpolation and Boltzmann transport (7 atoms, 4 bands, 110 irreducible k-points): 10 s on 4 vCPUs (AMD EPYC).", "BoltzTraP2, band interpolation and search for valleys (7 atoms, 4 bands, 110 irreducible k-points): 13 s on 4 vCPUs (AMD EPYC).", "Together these used 22 vCPU-minutes."]}}